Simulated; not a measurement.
{"formula": "AgBSe2", "space_group": "Cm", "property": "orbital make-up of the electronic states", "method": {"name": "r²SCAN+rVV10, with Löwdin's projections of the states", "program": "our DFT code", "known_error": "In our tests on 61 crystals, our DFT code and VASP agreed within 0.05 eV on a centre and 1 point on a share nine times in ten, but another choice of orbitals often changes a share by 10 to 60% of itself, and typically moves a centre by 0.1 eV, or by 0.3 for an early metal's d and 0.7 for a metal's p."}, "notes": ["Our DFT code projects the states on free atoms' orbitals, made orthogonal by Löwdin's method, and our own script averages over energy, so counts and shares are approximate.", "A shell's centre is the mean energy of the middle 80% of its filled states, over all its element's atoms, and its marks are the means around their 10% and 90% points. Its count includes its share of the bonds, so a formally empty shell has one too.", "Energies are from the valence-band top, and states are counted down to −12 eV, or −17 for B 2p and Se 4p. A shell may have gaps between its marks, so its centre is a mean and needn't be a level. Weight in a distant band can pull a mark far out, and the centre too.", "The shares of the highest filled and the lowest empty state are means over any states that are degenerate with them. Those within 0.3 eV can differ, since a flatter band nearby can outweigh that state.", "These states are calculated without spin–orbit coupling, which would split Se 4p.", "The remaining notes are on the crystal's structure and ground state.", "r²SCAN+rVV10 puts Cu's and Ag's filled d levels too high, so such a compound's gap is typically 0.6 to 1.1 eV too narrow, and can close."], "caution": "Some of these results are doubtful; see the notes after them.", "structure": {"cell": {"a": 8.932, "b": 10.663, "c": 4.495, "beta": 119.1}, "sites": [["Ag", "4b", 0, 0.2708, 0], ["B", "4b", 0.1223, 0.112, 0.7381], ["Se", "2a", 0.2894, 0, 0.1037], ["Se", "2a", 0.9365, 0, 0.4234], ["Se", "4b", 0.1708, 0.2839, 0.6652]], "relaxed_in": "r²SCAN+rVV10", "starting_structure": "a calculated one from the Alexandria database"}, "values": {"filled_shells": {"Ag 4d": {"electrons_per_atom": 9.8, "centre_eV": -3.72, "lower_mark_eV": -4.9, "upper_mark_eV": -2.3}, "B 2p": {"electrons_per_atom": 2.3, "centre_eV": null, "lower_mark_eV": null, "upper_mark_eV": -2.3}, "Se 4p": {"electrons_per_atom": 4.4, "centre_eV": -3.27, "lower_mark_eV": -6.4, "upper_mark_eV": -0.9}}, "shares_within_0.3_eV_of_the_valence_band_top_percent": {"Se 4p": 70, "Ag 4d": 25, "B 2p": 1, "the rest": 4}, "shares_within_0.3_eV_of_the_conduction_band_bottom_percent": {"Se 4p": 18, "B 2p": 14, "Ag 4d": 2, "the rest": 66}, "shares_of_the_highest_filled_state_percent": {"Se 4p": 73, "Ag 4d": 24, "the rest": 2}, "shares_of_the_lowest_empty_state_percent": {"Se 4p": 13, "B 2p": 9, "Ag 4d": 1, "the rest": 77}}, "ground_state": {"method": "r²SCAN+rVV10", "program": "our DFT code", "energy_above_hull_meV_per_atom": 122, "magnetic_order": "none"}, "notes_on_the_results": {"notes": ["Part of B 2p lies far down, among the s bands, which pull its lower mark down to −13.8 eV, and can pull its centre too, which comes out at −6.16 eV, so neither is given as a value.", "The rest of the states lies in shells that aren't named, such as most elements' outer s, or in no orbital, as between the atoms. At the conduction-band bottom it is so large that the named shells are a poor description. Most metals' empty p shells aren't projected on, so their neighbours' counts and shares take in part of that weight.", "The remaining notes are on the crystal's structure and ground state.", "Another structure of this formula, one built by analogy with a form of CuBSe₂, in space group I-42d, lies 76 meV per atom below the crystal."]}, "run_times": {"this_property": ["Our DFT code, r²SCAN+rVV10 single point with density of states (8 atoms, 112 k-points, 1,134-point k-mesh for the density of states): 35 s on 16 vCPUs (AMD EPYC)."]}}